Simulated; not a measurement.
{"formula": "Ba2InTaO6", "space_group": "Fm-3m", "property": "point defect", "of": {"defect": "In on Ta's site"}, "method": {"name": "HSE06 supercell at one k-point, with the atoms held where r²SCAN left them after a search in PBEsol, and corrected for its size", "program": "VASP 6.6.1, with our DFT code for the band gap and the permittivities, and pydefect 0.10.1 for the correction"}, "notes": ["No charge more negative than −2 was calculated, so any level at which this In takes electrons into its own s shell is missing. This In has no valence electron left to give once the defect's charge is −2, so at 0 the further holes are on the host's atoms. Only the nearest neighbours are listed, so longer bonds may be left out.", "In such a compound of Ta, HSE06's gap may be too wide as well as too narrow, and the levels' depths err with it.", "The remaining notes are on the crystal's structure and ground state.", "In a wide-gap oxide of Ti, V, Nb, Ta, Mo or W, the gap in r²SCAN is typically 0 to 15% below the measured edge of absorption, by our tests."], "caution": "Some of these results are doubtful; see the notes after them.", "values": {"host_band_gap_eV": 5.88, "stable_charges": [0, -2], "further_charges_may_be_stable": true, "transition_levels": [{"charges": "0/-2", "above_valence_band_eV": 0.79, "below_conduction_band_eV": 5.09}]}, "structure": {"cell": {"a": 8.305}, "sites": [["Ba", "8c", 0.25, 0.25, 0.25], ["In", "4a", 0, 0, 0], ["Ta", "4b", 0.5, 0.5, 0.5], ["O", "24e", 0.2604, 0, 0]], "relaxed_in": "r²SCAN", "starting_structure": "a calculated one from the Materials Project"}, "ground_state": {"method": "r²SCAN", "program": "our DFT code", "energy_above_hull_meV_per_atom": 0, "magnetic_order": "none"}, "notes_on_the_results": {"notes": ["Charges from +2 to −2 were calculated, in a supercell of 60 atoms whose images lie 10.2 Å apart. There, at one mean-value k-point, away from Γ, VASP relaxed 17 defect structures with PBEsol, and then, with r²SCAN, the best at each charge that the defect held. A relaxation stops, often at its first step in the second functional, once it is predicted to gain under 4 meV more in the first or 8 meV in the second, and that gain is counted. One that runs out of steps may have up to 50 meV left. The size correction (after Kumagai and Oba) uses a static permittivity of 26.", "VASP then ran HSE06 on four of the defect's structures and on the perfect cell, with the atoms held. Those are the states that were stable in r²SCAN or might become so, and the hybrid hasn't tested any other charge. The valence-band top is the perfect cell's highest level, moved by r²SCAN's step from its k-point to the true top, and the gap of 5.9 eV is HSE06's by our DFT code. These values leave out spin–orbit coupling, which narrows the ground state's gap by 0.05 eV.", "A carrier is widely spread in the hybrid. In so small a cell its exchange with itself and the size correction then make its level too deep, so that isn't settled.", "A charge of +1 isn't counted, since its last carriers are probably the band's own, which only so small a cell holds near the defect.", "As the Fermi level rises through the gap, the defect's charge seems to go from +1 to 0, then −2. (+1/0) isn't settled, and came out 0.25 eV above the valence-band top and 5.63 eV below the conduction-band bottom. (0/−2) lies 0.79 eV above the valence-band top and 5.09 eV below the conduction-band bottom. It takes more than one electron at once, but there the charge −1 lies 0.09 eV higher, so near that a negative U isn't shown.", "Counting from the valence-band top, the study from r²SCAN's energies, in the same gap, has (0/−2) at 0.72 eV.", "At a charge of −2, it has 6 O at 2.12 Å, where Ta had 6 O at 1.99 Å. At a charge of 0, it has 6 O at 2.03 to 2.18 Å, where Ta had 6 O at 1.99 Å, and 2 O atoms have moved 0.7 to 0.8 Å off their sites, and two O have formed a bond of 1.58 Å. At a charge of +1, with one unpaired electron and 35% of the atoms' spin on two O, it has 6 O at 2.02 to 2.20 Å, where Ta had 6 O at 1.99 Å, and 2 O atoms have moved 0.7 to 0.8 Å off their sites, and two O have formed a bond of 1.53 Å.", "At a charge of 0, HSE06 leaves a force of 0.8 eV/Å, net of any in the perfect cell, on an atom, so that state might gain up to some tenths of an eV by relaxing. At a charge of +1 a carrier has a wide orbital, which in so small a cell gains up to 0.15 eV too much by exchange with itself, so it may be bound that much less.", "Not every starting structure settled in the search for a distortion that traps a hole at a charge of −2, so a lower state at a charge of −1 may have been missed."], "on_the_method": {"known_error": "This sort of defect wasn't checked systematically, but donors' levels deeper than 0.1 eV were 0.3 eV from measured ones on average, and anion vacancies' 0.5 eV."}}, "run_times": {"this_property": ["Our DFT code, HSE06 single point with band energies (10 atoms, 4×4×4 k-mesh, bands at 1 k-point): 33 s on 16 vCPUs (Intel Xeon).", "Our DFT code, r²SCAN single point with band energies (10 atoms, 5×5×5 k-mesh, bands at 4 k-points): 6 s on 4 vCPUs (Intel Xeon).", "Our DFT code, r²SCAN DFPT Γ-point phonons, permittivity and Born charges with their ground state (10 atoms, 4×4×4 k-mesh, further k-points of its own for the field's response): 30 s on 4 vCPUs (AMD EPYC).", "pydefect, finite-size charge corrections, 24 runs: 2 to 4 s each on 4 vCPUs, summing to 57 s.", "Its runs, timed or not, include those on the perfect crystal, and the semilocal search for the defect's structures."]}}